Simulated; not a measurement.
{"step": "SiH3SiH2SiH2* → SiH2SiH2* + SiH3*", "face": "TiSi(210)", "about": "Part of a network of reactions for the thermal atomic layer deposition of TiSi on itself. The slab was cut from the crystal at rev-vdW-DF2's lattice (a = 6.520, b = 3.632, c = 4.994 Å), and is 8.2 Å thick, with its lowest 56% of atoms held and Si outermost. In rev-vdW-DF2 it had the lowest surface energy of 38 endings of 9 low-index faces that aren't polar, each in its smallest cell, at chemical potentials midway between those of the film's equilibria with its two neighbouring solids. In rev-vdW-DF2's tests of this slab with Cl, CO and an adatom, a finer k-mesh than the energies' moved an energy of adsorption by up to 0.005 eV (0.3%), a wider cell (where the site was the same) by 0.006 eV (0.4%), and more held layers by 0.03 eV (1.6%), where the percentages are of those energies' mean size.", "method": "Plane-wave PAW DFT in our DFT code. rev-vdW-DF2 made the structures and vibrations, from starts that learned potentials proposed, and r²SCAN+rVV10, optB88-vdW and RPBE are single points on those structures. optB88-vdW is close kin to rev-vdW-DF2, so their agreement shows little, and RPBE has no dispersion, so it binds large fragments too weakly. A star marks what is adsorbed. Each fragment is alone in its cell on a clean face, where a film that grows is crowded and rough. Energies are electronic, with no zero-point energy unless they say so. The slab is Ti32Si32, with its lowest 36 atoms held, in a cell of 0.97 nm² by 25 Å, with a dipole correction. Its k-mesh is 2×2 shifted for structures and 3×3 shifted for energies, which are extrapolated from a Gaussian smearing of 0.2 eV. Each energy had a search for lower electronic states. rev-vdW-DF2's also tested for a magnet, and the other methods have spin only where it found one. Wavenumbers are with the slab held still, so by the reduced mass the stretch of a bond to one of its atoms is too low, by up to about half where that atom is much the lighter. Reactants and products are each at their lowest found, and apart, from runs that aren't among those timed here. Atoms count as bonded within 1.22 times the sum of their covalent radii plus 0.1 Å, and hollows of different stacking aren't told apart.", "search": "The learned potential PET-MAD began 18 scans and 40 guesses with the bonds half made, and refined the lowest, which it also tried at 24 other places. Another learned potential climbed from 32 copies of the lowest tops. DFT tried 2 of the lowest paths, and a lower one may exist. Moves between sites and conformers are taken to be faster than the step. One calculator jumped between all these structures, which is the likely cause of any warning on its trajectory's energy.", "known_errors": ["Against 15 barriers of small molecules on Ru, Rh, Ir and NiAl, derived from measurements (three are those of functionals that match molecular beams, one of them RPBE), the mean absolute error was 0.41 eV (46% of the mean size) in rev-vdW-DF2, 0.50 (55%) in r²SCAN+rVV10, 0.35 (39%) in optB88-vdW and 0.16 (18%) in RPBE. On average rev-vdW-DF2 put the 7 from the gas 0.56 eV (77%) too low, the 5 splittings on the surface 0.29 eV (31%) too low and the 3 recombinations 0.28 eV (22%) too high. In rev-vdW-DF2, 29 differences between them of over 0.2 eV (0.87 on average) were 58% off, and 86% had the right sign. So rev-vdW-DF2 missed our pass mark (0.2 eV and 25%, with differences under 50% off and 85% right in sign). RPBE met it. Trends between faces are barely tested. No measured case had a halogen, a precursor or a large ligand, or was on Mo or a silicide.", "A random 162 steps were searched again on PET-MAD alone, about three times as hard and from another seed. In rev-vdW-DF2 its top was over 0.1 eV lower (about 14% of a typical barrier) in 24, and that much higher in 11. Only 10 of the lower ones were converged saddles that lead to the products, and those were at most 0.5 eV lower.", "As a test of the program alone, VASP made r²SCAN+rVV10 single points on the same structures for 1099 steps of smaller fragments without spin. Its barriers differed from our DFT code's by a mean 0.004 eV (0.6% of their mean size), and by at most 0.03."], "outcome": "The top is a saddle that was converged on DFT's forces, with a negative curvature along its mode. DFT relaxations from its two sides gave the structures before and after it. Those could stop at 0.05 eV/Å, so either may be a shelf and no true minimum.", "top_above_the_reactants_eV": {"rev-vdW-DF2": 0.57, "r²SCAN+rVV10": 0.63, "optB88-vdW": 0.53, "RPBE": 0.55, "range": "0.10 eV, 18% of their mean size (0.10 eV without RPBE)"}, "reaction_energy_eV": {"rev-vdW-DF2": -0.28, "r²SCAN+rVV10": -0.37, "optB88-vdW": -0.23, "RPBE": -0.24, "range": "0.14 eV, 50% of their mean size (0.14 eV without RPBE)", "signs": "agree"}, "rates": {"about": "By transition-state theory, at kT/h over the highest in free energy of the top and the two sides, with no tunnelling, diffusion or count of equivalent paths. Where two fragments meet, a constant is per site, and is to be multiplied by both coverages. The adsorbate's atoms vibrate harmonically on a rigid slab, with imaginary modes and those under 50 cm⁻¹ raised to that, which understates the entropy of what is loosely bound.", "°C": [200, 300, 400], "forward": {"rev-vdW-DF2_zero_point_change_to_the_top_eV": -0.02, "rev-vdW-DF2_prefactor_over_the_top_at_300_°C_per_s": "7.8e+12", "log10_rate_constant_per_s": {"rev-vdW-DF2": [7.0, 8.0, 8.8], "r²SCAN+rVV10": [6.4, 7.5, 8.4], "optB88-vdW": [7.4, 8.4, 9.1], "RPBE": [7.1, 8.2, 8.9], "range": [1.0, 0.9, 0.7], "range_without_RPBE": [1.0, 0.9, 0.7]}}, "backward": {"rev-vdW-DF2_zero_point_change_to_the_top_eV": 0.01, "rev-vdW-DF2_prefactor_over_the_top_at_300_°C_per_s": "8.6e+12", "log10_rate_constant_per_s": {"rev-vdW-DF2": [3.7, 5.3, 6.5], "r²SCAN+rVV10": [2.1, 4.0, 5.4], "optB88-vdW": [4.7, 6.2, 7.2], "RPBE": [4.3, 5.9, 6.9], "range": [2.6, 2.2, 1.8], "range_without_RPBE": [2.6, 2.2, 1.8]}}}, "in_rev-vdW-DF2": {"apart": {"SiH3SiH2SiH2*": "Si to 1 Si and 1 Ti; H to 1 Ti (×3); Si to 1 Si and 2 Ti (×2)", "SiH2SiH2*": "Si to 1 Si and 2 Ti (×2); H to 1 Ti (×2)", "SiH3*": "Si to 1 Si and 2 Ti; H to 1 Ti (×2)"}, "along_the_path": {"before": {"eV_against_the_top_on_the_structures_mesh": -0.55, "parting_Si4–Si7_Å": 2.74, "bonded": "Si to 1 Si and 1 Ti; H to 1 Ti (×3); Si to 1 Si and 2 Ti (×2)"}, "top": {"eV_against_the_top_on_the_structures_mesh": 0.0, "parting_Si4–Si7_Å": 3.54, "bonded": "Si to 1 Si and 1 Ti (×2); H to 1 Ti (×3); Si to 1 Si and 2 Ti"}, "after": {"eV_against_the_top_on_the_structures_mesh": -0.17, "parting_Si4–Si7_Å": 4.01, "bonded": "Si to 1 Si and 1 Ti (×2); H to 1 Ti (×3); Si to 1 Si and 2 Ti"}}, "at_the_top": {"bonds_to_the_slab_Å": {"Si1–Si(s)": [2.39], "Si1–Ti(s)": [2.73], "H2–Ti(s)": [1.96], "Si4–Ti(s)": [2.66, 2.72], "Si4–Si(s)": [2.84], "H6–Ti(s)": [1.94], "Si7–Si(s)": [2.42], "Si7–Ti(s)": [2.67], "H9–Ti(s)": [1.95]}, "own_bonds_Å": {"Si1–H2": 1.59, "Si1–H3": 1.5, "Si1–Si4": 2.38, "Si4–H5": 1.51, "Si4–H6": 1.59, "Si7–H8": 1.5, "Si7–H9": 1.56, "Si7–H10": 1.49}, "bader_charge_e": -0.76, "bader_charges_e": {"Si1": 1.0, "Si4": 1.0, "Si7": 1.73}, "work_function_eV": {"clean": 4.59, "with_it": 4.48}, "d_band_centre_of_the_bonded_atoms_when_clean_eV": 1.02, "largest_move_of_a_slab_atom_Å": 0.25, "wavenumbers_cm-1": "108i 121 141 169 185 232 262 274 283 382 424 447 452 565 593 603 673 703 739 915 1154 1181 1192 1607 1623 1723 2052 2075 2110 2163", "structure_Å": "Si1 0.00 0.00 1.84; H2 0.28 1.54 1.56; H3 -0.75 0.15 3.14; Si4 2.15 -0.97 1.56; H5 2.95 -0.97 2.83; H6 1.90 -2.54 1.50; Si7 3.78 2.15 1.84; H8 3.24 3.15 2.82; H9 5.21 2.70 1.53; H10 4.04 0.90 2.61; Ti(s) 0.09 1.57 -0.39; Si(s) -1.49 -0.55 0.06; Si(s) 0.73 -1.01 -0.90; Ti(s) 3.01 0.16 -0.76; Ti(s) 2.39 -2.82 -0.35; Ti(s) 5.09 2.70 -0.42; Si(s) 2.36 2.61 -0.06"}}, "run_times": ["a search for a fragment's poses with the learned potential PET-MAD (74 atoms): 765 s on 16 vCPUs (Intel Xeon).", "a search for a step's saddles with the learned potential PET-MAD (74 atoms): 427 s on 16 vCPUs (AMD EPYC).", "rev-vdW-DF2 search for a saddle and its ends in our DFT code, with the learned potential PET-MAD choosing the steps (74 atoms): 250 s on 16 vCPUs (AMD EPYC).", "rev-vdW-DF2 relaxation of a slab in our DFT code (64 atoms): 52 s on 16 vCPUs (Intel Xeon).", "rev-vdW-DF2 single point on a slab in our DFT code, with a search for lower electronic states, 3 runs (64 to 74 atoms): 60 to 227 s each on 16 vCPUs (AMD EPYC, Intel Xeon).", "r²SCAN+rVV10 single point on a slab in our DFT code, with a search for lower electronic states, 2 runs (64 to 74 atoms): 242 to 346 s each on 16 vCPUs (AMD EPYC, Intel Xeon).", "optB88-vdW single point on a slab in our DFT code, with a search for lower electronic states, 2 runs (64 to 74 atoms): 34 to 72 s each on 16 vCPUs (AMD EPYC, Intel Xeon).", "RPBE single point on a slab in our DFT code, with a search for lower electronic states, 2 runs (64 to 74 atoms): 23 to 32 s each on 16 vCPUs (AMD EPYC, Intel Xeon).", "searches for saddles and their ends with a learned potential, and not DFT (74 atoms): 15 s on one shared H100.", "rev-vdW-DF2 force constants of an adsorbate by finite differences in our DFT code, 2 runs (74 atoms): 346 to 648 s each on 16 vCPUs (Intel Xeon)."]}